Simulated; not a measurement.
{"formula": "CdIn2Se4", "space_group": "I-42m", "property": "orbital make-up of the electronic states", "method": {"name": "r²SCAN+rVV10, with Löwdin's projections of the states", "program": "our DFT code", "known_error": "In our tests on 61 crystals, our DFT code and VASP agreed within 0.05 eV on a centre and 1 point on a share nine times in ten, but another choice of orbitals often changes a share by 10 to 60% of itself, and typically moves a centre by 0.1 eV, or by 0.3 for an early metal's d and 0.7 for a metal's p."}, "notes": ["Our DFT code projects the states on free atoms' orbitals, made orthogonal by Löwdin's method, and our own script averages over energy, so counts and shares are approximate.", "A shell's centre is the mean energy of the middle 80% of its filled states, over all its element's atoms, and its marks are the means around their 10% and 90% points. Its count includes its share of the bonds, so a formally empty shell has one too.", "In our tests against measurement (in arXiv:1505.05245 and arXiv:2007.11150), r²SCAN put the d states of Zn and Cd 1.6 to 3.2 eV too high.", "Energies are from the valence-band top, and states are counted down to −17 eV. A shell may have gaps between its marks, so its centre is a mean and needn't be a level. Weight in a distant band can pull a mark far out, and the centre too.", "The shares of the highest filled and the lowest empty state are means over any states that are degenerate with them. Those within 0.3 eV can differ, since a flatter band nearby can outweigh that state.", "The rest of the states lies in shells that aren't named, such as most elements' outer s, or in no orbital, as between the atoms. Most metals' empty p shells aren't projected on, so their neighbours' counts and shares take in part of that weight.", "These states are calculated without spin–orbit coupling, which would split In 5p and Se 4p.", "The remaining notes are on the crystal's structure and ground state.", "The gap in r²SCAN+rVV10 is typically 20 to 30% too narrow, by our tests."], "structure": {"cell": {"a": 5.793, "c": 23.742}, "sites": [["Cd", "4e", 0, 0, 0.1259], ["In", "4c", 0, 0.5, 0], ["In", "4d", 0, 0.5, 0.25], ["Se", "8i", 0.222, 0.222, 0.317], ["Se", "8i", 0.2256, 0.2256, 0.5672]], "relaxed_in": "r²SCAN+rVV10", "starting_structure": "a calculated one from the Materials Cloud three-dimensional crystals database, as copied in the data set Massive Atomic Diversity"}, "values": {"filled_shells": {"Cd 4d": {"electrons_per_atom": 10.0, "centre_eV": -7.81, "lower_mark_eV": -7.9, "upper_mark_eV": -7.7}, "In 5s": {"electrons_per_atom": 1.0, "centre_eV": -5.77, "lower_mark_eV": -12.4, "upper_mark_eV": -3.8}, "In 5p": {"electrons_per_atom": 1.6, "centre_eV": null, "lower_mark_eV": null, "upper_mark_eV": -1.4}, "Se 4p": {"electrons_per_atom": 4.7, "centre_eV": -2.02, "lower_mark_eV": -4.7, "upper_mark_eV": -0.5}}, "shares_within_0.3_eV_of_the_valence_band_top_percent": {"Se 4p": 93, "In 5p": 2, "Cd 4d": 2, "the rest": 4}, "shares_within_0.3_eV_of_the_conduction_band_bottom_percent": {"In 5s": 37, "Se 4p": 34, "In 5p": 2, "the rest": 27}, "shares_of_the_highest_filled_state_percent": {"Se 4p": 94, "In 5p": 2, "Cd 4d": 2, "the rest": 3}, "shares_of_the_lowest_empty_state_percent": {"In 5s": 40, "Se 4p": 30, "the rest": 31}}, "ground_state": {"method": "r²SCAN+rVV10", "program": "our DFT code", "energy_above_hull_meV_per_atom": 0, "magnetic_order": "none"}, "notes_on_the_results": {"notes": ["Part of In 5p lies far down, among the s bands, which pull its lower mark down to −12.4 eV, and can pull its centre too, which comes out at −4.93 eV, so neither is given as a value."]}, "run_times": {"this_property": ["Our DFT code, r²SCAN+rVV10 single point with density of states (14 atoms, 5×5×5 k-mesh, 10×10×10 k-mesh for the density of states): 56 s on 16 vCPUs (AMD EPYC)."]}}